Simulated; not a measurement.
{"formula": "KNi(CO3)2", "space_group": "R-3", "property": "electric field gradients and quadrupole couplings", "method": {"name": "r²SCAN+U (U = 2.4 eV on Ni)", "program": "our DFT code", "known_error": "In our tests on 74 crystals, none a known magnet or with a U, 83 quadrupole couplings lay typically 10% from the measured ones, but small ones can be far off, and in four salts with nearly degenerate d orbitals Fe's Mössbauer splittings were mostly 1.6 to 3 times too large."}, "notes": ["The gradients are for atoms at rest. Vzz is the tensor's principal value of largest size. A coupling is the size of eQVzz/h, for the isotope's tabulated quadrupole moment Q (Stone, IAEA, INDC(NDS)-0833, 2021).", "The gradient at Ni is less sure than the known error says. In our repeats of gradients over 0.3 × 10²¹ V/m² that passed our other checks, our DFT code's and VASP's sizes differed by over a quarter at 17 of 48 sites of Ni and 12 of 44 of Ir, against 4% of all others.", "The gradients are those of the magnetic state, whose order, uneven filling of the orbitals or slight distortion can give a site a gradient or an asymmetry that the structure's symmetry forbids. Where it makes a site's atoms differ, the largest is given. An NQR line leaves out the hyperfine field of that order, which would split it.", "The remaining notes are on the crystal's structure and ground state.", "r²SCAN+U can choose the wrong magnetic order, or give one to a crystal that really has none."], "caution": "Some of these results are doubtful; see the notes after them.", "values": {"sites": {"K": {"Vzz_1e21_V_per_m2": -3.58, "asymmetry": 0.0, "Vzz_axis": "along c", "isotope": "39K", "quadrupole_coupling_size_MHz": 5.21, "highest_NQR_line_MHz": 2.61}, "Ni": {"Vzz_1e21_V_per_m2": 0.06, "asymmetry": 0.0, "isotope": "61Ni", "quadrupole_coupling_size_MHz": 0.254, "highest_NQR_line_MHz": 0.127}, "C": {"Vzz_1e21_V_per_m2": 2.98, "asymmetry": 0.0}, "O": {"Vzz_1e21_V_per_m2": 10.5, "asymmetry": 0.47, "isotope": "17O", "quadrupole_coupling_size_MHz": 6.5, "highest_NQR_line_MHz": 1.87}}}, "structure": {"cell": {"a": 4.774, "c": 18.538}, "sites": [["K", "3a", 0, 0, 0], ["Ni", "3b", 0, 0, 0.5], ["C", "6c", 0, 0, 0.2276], ["O", "18f", 0.0363, 0.284, 0.2294]], "relaxed_in": "r²SCAN+U (U = 2.4 eV on Ni)", "starting_structure": "a calculated one from the Alexandria database"}, "ground_state": {"method": "r²SCAN+U", "program": "our DFT code", "energy_above_hull_meV_per_atom": 54, "magnetic_order": "ferromagnetic", "kind_of_order_is_decided_in_this_method": false}, "notes_on_the_results": {"notes": ["At Ni, C and O, a coarser mesh of k-points may change the gradient by up to a quarter, or by 0.04 × 10²¹ V/m² where it is small.", "The remaining notes are on the crystal's structure and ground state.", "The magnetic order is undecided, since the lowest states are too close to rank with confidence.", "The electrons with a U may settle in several states, and this is the lowest that a search found in this cell.", "The crystal comes out as a metal with its U, which suits insulators: a U favours moments, and an order of charges or orbitals that would open a gap can be missed."]}, "run_times": {"this_property": ["Our DFT code, r²SCAN+U single point with electric field gradients, 2 runs (10 atoms, spin-polarised): 50 s (1,568 k-points) and 70 s (4,000 k-points) on 16 vCPUs (Intel Xeon)."]}}